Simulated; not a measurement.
{"formula": "Rb2(N3)Br", "space_group": "P4/mbm", "property": "Bader charges", "method": {"name": "r²SCAN+rVV10, with Bader's analysis of the density", "program": "our DFT code", "known_error": "In our tests on over 100 crystals, our DFT code's and VASP's mean charges of an element differed by 0.01 e in the median, and by about 0.3 e at most, in perchlorates, where our DFT code's match a calculation with all the electrons."}, "notes": ["Sites are numbered by element in the order of the structure's list, and are given only where an element's atoms differ by 0.05 e or more.", "A Bader charge is not an oxidation state: in a salt it's usually smaller, and in an alloy it also counts how the atoms share the space.", "Our own script averages the atoms' charges, and gives any maximum of the density on a bond between two like atoms of a non-metal or metalloid to those atoms.", "The remaining notes are on the crystal's structure and ground state.", "r²SCAN makes azides too stable beside N₂. So an azide can seem stable though the real one would release energy by giving off N₂.", "The gap in r²SCAN+rVV10 is typically 20 to 30% too narrow, by our tests."], "structure": {"cell": {"a": 6.024, "c": 7.658}, "sites": [["Rb", "4e", 0, 0, 0.2481], ["N", "2c", 0, 0.5, 0.5], ["N", "4h", 0.138, 0.638, 0.5], ["Br", "2d", 0, 0.5, 0]], "relaxed_in": "r²SCAN+rVV10", "starting_structure": "a calculated one, made by putting other elements into a structure from the Materials Project or the Crystallography Open Database and relaxing it with the learned potential PET-OMat"}, "values": {"mean_charges_e": {"Rb": 0.85, "N": -0.29, "Br": -0.83}, "charges_of_unlike_sites_e": {"N1": -0.25, "N2": -0.31}, "mean_basin_volumes_Å3": {"Rb": 26.6, "N": 14.4, "Br": 42.5}}, "ground_state": {"method": "r²SCAN+rVV10", "program": "our DFT code", "energy_above_hull_meV_per_atom": 0, "magnetic_order": "none"}, "run_times": {"this_property": ["Our DFT code, r²SCAN+rVV10 single point with Bader charges (12 atoms, 150 k-points): 20 s on 4 vCPUs (Intel Xeon)."]}}